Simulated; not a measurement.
{"formula": "SrYNiO4", "space_group": "I4mm", "property": "orbital make-up of the electronic states", "method": {"name": "r²SCAN+U (U = 2.4 eV on Ni), with Löwdin's projections of the states", "program": "our DFT code", "known_error": "In our tests on eleven compounds of Cr to Ni, VASP's U, which acts on other orbitals than our DFT code's, gave the d states 1 to 9 points more of the valence edge, in one made the lowest empty state another band's, and moved the d states' centre up by up to 0.4 eV and the anion's p down by up to 0.6 in the five where those were compared, while another choice of orbitals often changes a share by 10 to 60% of itself."}, "notes": ["Our DFT code projects the states on free atoms' orbitals, made orthogonal by Löwdin's method, and our own script averages over energy, so counts and shares are approximate.", "A shell's centre is the mean energy of the middle 80% of its filled states, over all its element's atoms, and its marks are the means around their 10% and 90% points. Its count includes its share of the bonds, so a formally empty shell has one too.", "What a shell has below the lowest energy that is counted, as in the 2s bands of N, O and F, is left out, so its count can be short.", "Energies are from the Fermi level, and states are counted down to −12 eV. A shell may have gaps between its marks, so its centre is a mean and needn't be a level. Weight in a distant band can pull a mark far out, and the centre too.", "The U lowers the filled states of the shell that it acts on and raises the empty ones, so these figures depend on its size.", "Densities of states are of both spins, and are converged to about 5%, except beside narrow peaks and in dips. Those at the Fermi level are averaged over about 0.1 eV, so beside a steep edge they take in its tail.", "The rest of the states lies in shells that aren't named, such as most elements' outer s, or in no orbital, as between the atoms. Most metals' empty p shells aren't projected on, so their neighbours' counts and shares take in part of that weight.", "The empty d shell of Sr is projected on for the shares, and not for the counts.", "The d shells of Sr and Y are wide enough to take in part of the neighbours' states, so their weight in the filled states and at the Fermi level can be too high.", "The remaining notes are on the crystal's structure and ground state.", "r²SCAN+U can choose the wrong magnetic order, or give one to a crystal that really has none."], "caution": "The crystal's structure or ground state is in some doubt; see the notes after the results.", "values": {"filled_shells": {"Y 4d": {"electrons_per_atom": 1.2, "centre_eV": -3.14, "lower_mark_eV": -5.6, "upper_mark_eV": -1.7}, "Ni 3d": {"electrons_per_atom": 8.1, "centre_eV": -3.91, "lower_mark_eV": -6.0, "upper_mark_eV": -1.5}, "O 2p": {"electrons_per_atom": 5.1, "centre_eV": -2.9, "lower_mark_eV": -5.7, "upper_mark_eV": -1.3}}, "states_at_the_fermi_level_per_eV_per_atom": 0.12, "mean_states_per_eV_per_atom_in_ranges_from_the_fermi_level": {"−1.5 to 0 eV": 0.41, "−0.3 to 0 eV": 0.11, "0 to 0.3 eV": 0.14, "0 to 1.5 eV": 0.083}, "shares_at_the_fermi_level_percent": {"O 2p": 65, "Ni 3d": 28, "Y 4d": 2, "Sr 4d": 2, "the rest": 4}, "states_at_the_fermi_level_per_eV_per_atom_of_its_element": {"Sr 4d": 0.014, "Y 4d": 0.014, "Ni 3d": 0.24, "O 2p": 0.14}}, "structure": {"cell": {"a": 3.75, "c": 12.083}, "sites": [["Sr", "2a", 0, 0, 0], ["Y", "2a", 0, 0, 0.2801], ["Ni", "2a", 0, 0, 0.6404], ["O", "2a", 0, 0, 0.4653], ["O", "2a", 0, 0, 0.8047], ["O", "4b", 0, 0.5, 0.1548]], "relaxed_in": "r²SCAN+U (U = 2.4 eV on Ni)", "starting_structure": "a guess, made by putting other elements into another crystal's structure, and relaxing or resizing it with learned potentials"}, "ground_state": {"method": "r²SCAN+U", "program": "our DFT code", "energy_above_hull_meV_per_atom": 51, "magnetic_order": "ferromagnetic", "kind_of_order_is_decided_in_this_method": false}, "notes_on_the_results": {"notes": ["Within 1.5 eV of the Fermi level the density of states, per eV and atom and averaged over about 0.1 eV, is highest (1.42) at −1.25 eV. It stays above half of that from −2.93 to −1.12 eV, which reaches beyond those 1.5 eV. Within 1.5 eV of the Fermi level it is lowest (0.036) at +1.40 eV.", "The remaining notes are on the crystal's structure and ground state.", "The magnetic order is undecided, since the lowest states are too close to rank with confidence.", "The Ni ions lie on a symmetry axis and, by a rough count from the net moment, may have their d level partly filled, and no run started from a Jahn–Teller distortion that alternates from ion to ion. So r²SCAN+U could have missed a gap that needs such a distortion, or an order of the orbitals or charges.", "The electrons with a U may settle in several states, and this is the lowest that a search found in this cell.", "The crystal comes out as a metal with its U, which suits insulators: a U favours moments, and an order of charges or orbitals that would open a gap can be missed."]}, "run_times": {"this_property": ["Our DFT code, r²SCAN+U single point with density of states, 2 runs (7 atoms, 10×10×10 k-mesh, 18×18×18 k-mesh for the density of states, spin-polarised): 41 to 46 s each on 16 vCPUs (AMD EPYC).", "Of these, the runs added for the analysis of the shells (methods run: r²SCAN+U) used 11 vCPU-minutes.", "Of these, the runs added for the analysis of the Fermi level (methods run: r²SCAN+U) used 12 vCPU-minutes.", "A calculation may also rest on runs that weren't added for it."]}}